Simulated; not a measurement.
{"formula": "MgNiRh2", "space_group": "I-4m2", "property": "relaxed structure and formation energy", "method": {"name": "r²SCAN", "program": "dft", "known_error": "On alloys and other crystals with few anions or none in our tests, it missed measured formation enthalpies by 0.05 eV per atom and volumes by 1.5% on average. Its competing phases and elements may have used any of our builds. Put on one zero, their energies agreed within 0.13 meV per atom in nine of ten, but about one magnetic run in fifty ended in another state."}, "notes": ["A learned potential took the relaxation's first steps, and DFT finished it. No distortion of lower symmetry was looked for, except any that an order of spins or orbitals brings, so the crystal may be unstable against one.", "The hull is built from a list of measured and predicted phases of these elements, in the same method. Most of those were relaxed by a learned potential and then loosely by DFT, which in a few left the potential's cell as it was.", "In our tests the cohesive energies of 22 transition metals missed by 0.4 eV per atom on average, and a compound carries its elements' errors in proportion.", "The states at the Fermi level are averaged over about 0.1 eV.", "A label such as Rh1 counts that element's sites, in the structure's order.", "The formation energy is relative to hcp Mg, ferromagnetic fcc Ni and fcc Rh."], "structure": {"cell": {"a": 3.744, "c": 7.639}, "sites": [["Mg", "2a", 0, 0, 0], ["Ni", "2c", 0, 0.5, 0.25], ["Rh", "2b", 0, 0, 0.5], ["Rh", "2d", 0, 0.5, 0.75]], "relaxed_in": "r²SCAN", "before_relaxation": {"source": "a calculated one from the Alexandria database", "space_group": "I-4m2", "cell": {"a": 3.788, "c": 7.739}, "sites": [["Mg", "2a", 0, 0, 0], ["Ni", "2c", 0, 0.5, 0.25], ["Rh", "2b", 0, 0, 0.5], ["Rh", "2d", 0, 0.5, 0.75]]}}, "values": {"formation_energy_eV_per_atom": -0.145, "energy_above_hull_meV_per_atom": 105, "cohesive_energy_eV_per_atom": 4.46, "band_gap_eV": 0.0, "states_at_fermi_level_per_eV_per_atom": 0.91, "unenhanced_sommerfeld_coefficient_mJ_per_K2_per_mol_of_atoms": 2.14, "density_g_per_cm3": 8.95, "volume_Å3_per_atom": 13.39, "magnetic_order": "none", "dimensions_of_bonding": 3, "is_polar": false, "nearest_neighbours_Å": {"Mg–Rh": 2.65, "Ni–Rh": 2.65}, "neighbours": {"Mg": "8 Rh (4 at 2.65 and 4 at 2.67 Å) and 4 Ni at 2.67 Å [cuboctahedron]", "Ni": "8 Rh (4 at 2.65 and 4 at 2.67 Å) and 4 Mg at 2.67 Å [cuboctahedron]", "Rh1": "4 Mg at 2.65 Å, 4 Ni at 2.67 Å and 4 Rh at 2.67 Å [cuboctahedron]", "Rh2": "4 Ni at 2.65 Å, 4 Mg at 2.67 Å and 4 Rh at 2.67 Å [cuboctahedron]"}, "shortest_distances_of_other_pairs_Å": {"Mg–Mg": 3.74, "Ni–Ni": 3.74}, "lowest_mixture_of_other_formulas": [{"formula": "MgRh3", "space_group": "Imm2", "share_of_atoms": 0.5, "formation_energy_eV_per_atom": -0.267, "structure_is_from": "the Materials Project"}, {"formula": "MgRh", "space_group": "Pm-3m", "share_of_atoms": 0.25, "formation_energy_eV_per_atom": -0.467, "structure_is_from": "the Materials Project"}, {"formula": "Ni", "share_of_atoms": 0.25}], "energy_above_that_mixture_meV_per_atom": 105}, "notes_on_the_results": {"notes": ["Another structure of this formula, one built by analogy with a form of MgFeRh₂, in space group Fm-3m, lies 25 meV per atom below the crystal. That structure has a formation energy of −0.171 eV per atom and 13.5 Å³ per atom, and is listed with 4 atoms in its primitive cell. On its own mesh of k-points, that structure's gap is zero in r²SCAN.", "No lower state came from starting with parallel or opposed spins. The first, coarse run had moments, which died in the relaxation."]}, "run_times": {"relaxation_and_ground_state": ["The learned potential PET-OMat, first guess at the structure, which DFT may not use (4 atoms): 10 s on 4 vCPUs (AMD EPYC).", "r²SCAN single point, 13 runs: from 8 s (4 atoms, 600 k-points, light settings) to 54 s (8 atoms, 300 k-points, spin-polarised, light settings) on 4 vCPUs (Intel Xeon), summing to 4.1 min.", "r²SCAN relaxation, 2 runs (4 atoms, 800 k-points, spin-polarised, 5 steps): 28 to 31 s each on 4 vCPUs (Intel Xeon).", "r²SCAN relaxation (4 atoms, 3,888 k-points, 4 steps): 16 s on 16 vCPUs (Intel Xeon).", "r²SCAN single point with band energies (4 atoms, 864 k-points, bands at 336 k-points): 24 s on 4 vCPUs (Intel Xeon).", "Together these used 27 vCPU-minutes."]}}